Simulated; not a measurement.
{"formula": "VZn3", "space_group": "P4/mmm", "property": "magnetic ground state among collinear orders", "method": {"name": "r²SCAN", "program": "dft", "known_error": "On metals of V to Ni other than oxides and halides in our tests, it told rightly whether a magnet has a net moment or is an antiferromagnet in 82 of 96, made strong magnets' net moments 14% too large on average, and gave moments to 13 of 22 that have no magnetic order."}, "notes": ["The moments are spins alone, and a site's is that within a sphere whose radius is about 0.4 of its atom's shortest bond.", "r²SCAN can give a metal moments that are too large, or that the real one lacks, and can choose the wrong order."], "caution": "Some of these results are doubtful; see the notes after them.", "structure": {"cell": {"a": 3.876, "c": 3.699}, "sites": [["V", "1a", 0, 0, 0], ["Zn", "1c", 0.5, 0.5, 0], ["Zn", "2e", 0, 0.5, 0.5]], "relaxed_in": "r²SCAN", "starting_structure": "a measured one from the Crystallography Open Database"}, "values": {"magnetic_order": "antiferromagnetic", "kind_of_order_is_decided_in_this_method": true, "net_moment_μB_per_formula_unit": 0.0, "site_moments_μB": {"V": [1.69, -1.69]}, "list_of_orders": [{"order": "spins opposed in half of the V–V pairs at 3.81 Å", "energy_meV_per_magnetic_atom": -60}, {"order": "the ground state's order (spins opposed in 2/3 of the V–V pairs at 3.81 Å)", "energy_meV_per_magnetic_atom": -51}, {"order": "spins opposed in 1/3 of the V–V pairs at 3.81 Å", "energy_meV_per_magnetic_atom": -48}, {"order": "parallel spins (1.2 μB on V)", "energy_meV_per_magnetic_atom": 0}]}, "ground_state": {"method": "r²SCAN", "program": "dft", "energy_above_hull_meV_per_atom": 0}, "notes_on_the_results": {"notes": ["By their coarse meshes of k-points, the list's energies can be several meV off.", "The crystal's relaxation began in space group Pm-3m with 4 atoms in the primitive cell, and didn't keep that symmetry.", "Spins are parallel out to 3.70 Å, and opposed in all of the V–V pairs at 3.88 Å and in all at 5.36 Å. The spins form alternating (110) layers, 2.7 Å apart.", "This is the lowest state found from seven collinear starts. The list's distances and energies, per V, are from rougher runs with fewer k-points, on the structure relaxed from parallel spins. With the two compared states relaxed and with the full k-points, this state lies 73 meV per V below parallel spins. The order that is lowest in the list ends 1.5 meV per V above this one. The list leaves out the state without moments, which lies at +22."]}}